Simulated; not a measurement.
{"material": "amorphous AlBO₃ on InGaP₂", "family": "amorphous insulators on silicon, germanium and other cubic channels", "design": {"channel": "InGaP2", "host": "B", "guest": "Al", "share": 0.5, "nitrogen": 0}, "what": "one cell of amorphous AlBO₃", "formula": "Al26B26O78", "method": "Quenched from the melt with the learned potential PET-MAD, which also gave the vibrations, and relaxed with its cell in r²SCAN (our DFT code). The gap with vibrations is from one snapshot, so its difference from the gap at rest is noisy. A gap is at Γ. It passes over one filled level for every 20 anions, and up to as many empty ones that are spread over fewer than ten atoms. The optical permittivity is from r²SCAN in VASP.", "check_against_measurements": {"summary": "This method failed its check, against internal photoemission from one group on 12 channels and photoemission from seven groups on silicon. Between channels, a change in the insulator's conduction edge over the channel's valence edge was 0.68 eV off (root mean square), where 0.5 was allowed and predicting no change gives 0.70. A change of insulator was 0.69 eV off for electrons, against 0.64, and 0.87 for holes, against 0.92. Without silica, both were about twice as far off as predicting no change. Against internal photoemission, the conduction edges of insulators other than silica lay 0.5 eV too low on silicon, on average, and 0.5 eV too high on germanium. Barriers for holes were 0.7 eV too high on average, and Al₂O₃'s and HfO₂'s on silicon 0.9 to 2.3 eV too high. Nine of the alloy channels weren't compared, SiGe among them. The channel's gap, which the barrier for electrons subtracts, is unchecked, as are the density, the permittivity and the bonds.", "properties": {}}, "caveats": ["By our own rule, a cell is partly crystallised if its cations' strongest Bragg peak is over half a perfect crystal's. Glassy ones have 0.15 to 0.4 of it, and some lie between.", "The hybrid's gaps of these glasses can miss those of real films by about 2 eV either way. Silica's is 9.9 eV against a measured 8.9 (Afanas'ev and Stesmans, 2000)."], "quench_ps": 14.7, "partly_crystallised": false, "density_g_cm3": 2.352, "optical_permittivity_zz": 2.392, "gap_ev": {"r2scan": 5.184, "hse06": 6.319, "dielectric_dependent_pbe0": 8.767, "dielectric_dependent_pbe0_with_vibrations": 8.455}, "cations": {"Al": {"anions_around": 4.577, "median_bond_angstrom": 1.817}, "B": {"anions_around": 3.038, "median_bond_angstrom": 1.371}}, "largest_force_left_ev_angstrom": 0.057, "structure_from_learned_potential": {"lattice_angstrom": [[11.684, 0.0, 0.0], [0.0, 11.684, 0.0], [0.0, 0.0, 11.684]], "sites_fractional": [["O", 0.1628, 0.8443, 0.9755], ["O", 0.2677, 0.6147, 0.9626], ["Al", 0.5375, 0.0952, 0.8121], ["O", 0.6555, 0.5012, 0.4657], ["O", 0.1857, 0.2365, 0.2898], ["B", 0.1142, 0.4979, 0.5906], ["O", 0.1656, 0.0125, 0.6044], ["O", 0.5712, 0.4367, 0.8871], ["O", 0.2996, 0.3092, 0.1418], ["Al", 0.4946, 0.3717, 0.777], ["O", 0.8905, 0.3635, 0.3048], ["Al", 0.7731, 0.1127, 0.2052], ["O", 0.9775, 0.0305, 0.535], ["Al", 0.8816, 0.4239, 0.1662], ["O", 0.6739, 0.1834, 0.5308], ["Al", 0.9735, 0.1903, 0.0106], ["O", 0.0428, 0.1632, 0.6761], ["B", 0.0648, 0.0708, 0.6087], ["Al", 0.5615, 0.0785, 0.1168], ["O", 0.2579, 0.2605, 0.7344], ["Al", 0.9217, 0.2041, 0.7744], ["Al", 0.3636, 0.5543, 0.2672], ["Al", 0.9702, 0.0189, 0.1656], ["Al", 0.9085, 0.4911, 0.7274], ["O", 0.7338, 0.452, 0.1493], ["O", 0.8363, 0.9686, 0.2182], ["Al", 0.0379, 0.4567, 0.9791], ["O", 0.4648, 0.6932, 0.2101], ["O", 0.4727, 0.1791, 0.0715], ["B", 0.2209, 0.5814, 0.0728], ["Al", 0.412, 0.8331, 0.1808], ["O", 0.3494, 0.8553, 0.526], ["O", 0.5498, 0.8336, 0.4967], ["O", 0.6241, 0.6247, 0.1033], ["O", 0.0045, 0.754, 0.8775], ["O", 0.1626, 0.544, 0.4922], ["O", 0.1509, 0.4934, 0.0728], ["O", 0.9441, 0.5574, 0.1337], ["B", 0.259, 0.6077, 0.4854], ["Al", 0.2033, 0.7381, 0.2819], ["B", 0.6803, 0.4704, 0.8868], ["B", 0.5853, 0.5447, 0.384], ["O", 0.9281, 0.8492, 0.6135], ["B", 0.2559, 0.3187, 0.2562], ["O", 0.3928, 0.8222, 0.9978], ["B", 0.3272, 0.21, 0.8146], ["B", 0.5738, 0.6456, 0.2043], ["O", 0.3252, 0.6304, 0.5748], ["O", 0.822, 0.7626, 0.2212], ["O", 0.2648, 0.0697, 0.1291], ["O", 0.2889, 0.1573, 0.9078], ["O", 0.5659, 0.061, 0.6704], ["O", 0.4153, 0.4809, 0.1449], ["O", 0.172, 0.4077, 0.647], ["Al", 0.6088, 0.1821, 0.3797], ["B", 0.0505, 0.7984, 0.9749], ["O", 0.7523, 0.4426, 0.7936], ["O", 0.851, 0.2714, 0.4862], ["O", 0.3632, 0.3839, 0.972], ["O", 0.1547, 0.8305, 0.4147], ["O", 0.0438, 0.2105, 0.879], ["O", 0.5068, 0.9352, 0.1014], ["B", 0.7931, 0.8625, 0.2656], ["O", 0.8698, 0.658, 0.7495], ["B", 0.8353, 0.289, 0.37], ["Al", 0.2284, 0.948, 0.4877], ["B", 0.4412, 0.8516, 0.4539], ["O", 0.6269, 0.6166, 0.3041], ["B", 0.3677, 0.3974, 0.0867], ["B", 0.9451, 0.66, 0.8407], ["O", 0.7977, 0.6442, 0.518], ["Al", 0.5915, 0.9431, 0.3696], ["O", 0.2892, 0.6478, 0.3737], ["O", 0.3602, 0.3569, 0.5666], ["O", 0.2796, 0.0403, 0.3895], ["O", 0.4988, 0.2733, 0.3729], ["O", 0.2967, 0.408, 0.3218], ["O", 0.9583, 0.3475, 0.0502], ["O", 0.5057, 0.7615, 0.6817], ["O", 0.7041, 0.1089, 0.0651], ["B", 0.4645, 0.9139, 0.9865], ["O", 0.5561, 0.054, 0.4654], ["Al", 0.3292, 0.1807, 0.0492], ["Al", 0.9441, 0.6973, 0.1756], ["Al", 0.826, 0.7438, 0.6276], ["B", 0.5872, 0.8023, 0.6138], ["O", 0.6965, 0.815, 0.6391], ["O", 0.5982, 0.382, 0.6673], ["O", 0.49, 0.9803, 0.8983], ["O", 0.2622, 0.8496, 0.1929], ["O", 0.9508, 0.867, 0.4143], ["Al", 0.3619, 0.7499, 0.6524], ["B", 0.9512, 0.9174, 0.526], ["O", 0.6155, 0.0674, 0.2606], ["Al", 0.2804, 0.7642, 0.9138], ["O", 0.3566, 0.4411, 0.7541], ["O", 0.2822, 0.7682, 0.7712], ["Al", 0.1681, 0.9532, 0.0984], ["O", 0.0939, 0.9905, 0.2412], ["O", 0.0446, 0.0365, 0.0367], ["O", 0.4719, 0.5107, 0.3808], ["Al", 0.2791, 0.4718, 0.885], ["B", 0.5984, 0.0949, 0.5689], ["O", 0.9089, 0.1564, 0.1536], ["Al", 0.4093, 0.3729, 0.4286], ["O", 0.0479, 0.7317, 0.2883], ["O", 0.9568, 0.351, 0.7496], ["B", 0.7488, 0.5431, 0.5231], ["O", 0.1431, 0.4153, 0.871], ["O", 0.9996, 0.7995, 0.0779], ["B", 0.6969, 0.5343, 0.0789], ["O", 0.4465, 0.2216, 0.7943], ["B", 0.7344, 0.1443, 0.951], ["O", 0.0151, 0.5353, 0.6293], ["B", 0.7868, 0.2147, 0.568], ["O", 0.7334, 0.5342, 0.9662], ["Al", 0.1064, 0.3027, 0.768], ["O", 0.8094, 0.1883, 0.6753], ["O", 0.7844, 0.465, 0.6105], ["B", 0.0443, 0.8142, 0.3762], ["Al", 0.2079, 0.0897, 0.2751], ["O", 0.25, 0.6325, 0.1739], ["O", 0.7145, 0.8741, 0.3474], ["O", 0.7502, 0.2149, 0.3185], ["B", 0.2921, 0.3727, 0.6602], ["O", 0.4518, 0.8812, 0.3369], ["O", 0.6518, 0.1573, 0.876], ["O", 0.9653, 0.5506, 0.8784], ["O", 0.8459, 0.1623, 0.9204], ["B", 0.7019, 0.4219, 0.687]]}, "structure_after_r2scan": {"lattice_angstrom": [[12.053, 0.044, 0.051], [0.044, 11.34, 0.093], [0.051, 0.093, 11.521]], "sites_fractional": [["O", 0.1597, 0.8442, 0.9771], ["O", 0.2644, 0.6159, 0.9609], ["Al", 0.5402, 0.1035, 0.8139], ["O", 0.6556, 0.5043, 0.4664], ["O", 0.1829, 0.2445, 0.2926], ["B", 0.1103, 0.5007, 0.5868], ["O", 0.1727, 0.009, 0.6136], ["O", 0.5667, 0.4472, 0.8897], ["O", 0.3047, 0.3093, 0.1454], ["Al", 0.4893, 0.3839, 0.7795], ["O", 0.8954, 0.3587, 0.3018], ["Al", 0.7722, 0.1051, 0.202], ["O", 0.0008, 0.0286, 0.5224], ["Al", 0.8829, 0.4218, 0.1624], ["O", 0.6776, 0.189, 0.5346], ["Al", 0.971, 0.1852, 0.007], ["O", 0.0482, 0.1684, 0.6672], ["B", 0.0762, 0.0714, 0.6063], ["Al", 0.5641, 0.0795, 0.1143], ["O", 0.2577, 0.2613, 0.7362], ["Al", 0.9248, 0.1992, 0.7695], ["Al", 0.3708, 0.5558, 0.2661], ["Al", 0.9689, 0.011, 0.167], ["Al", 0.9065, 0.4939, 0.7239], ["O", 0.7413, 0.4646, 0.1608], ["O", 0.8381, 0.9586, 0.2214], ["Al", 0.0356, 0.4625, 0.9844], ["O", 0.4615, 0.6942, 0.208], ["O", 0.4709, 0.1781, 0.07], ["B", 0.2209, 0.58, 0.0732], ["Al", 0.4067, 0.8384, 0.1815], ["O", 0.3508, 0.8525, 0.5256], ["O", 0.5452, 0.8267, 0.4958], ["O", 0.6227, 0.6325, 0.1023], ["O", 0.0027, 0.7621, 0.8749], ["O", 0.157, 0.5489, 0.4857], ["O", 0.1513, 0.4917, 0.0747], ["O", 0.9529, 0.5537, 0.1209], ["B", 0.2557, 0.6055, 0.4845], ["Al", 0.2054, 0.7351, 0.2835], ["B", 0.6748, 0.4732, 0.8895], ["B", 0.5847, 0.5491, 0.386], ["O", 0.9034, 0.8712, 0.616], ["B", 0.2589, 0.3216, 0.2594], ["O", 0.385, 0.8303, 0.9988], ["B", 0.3289, 0.2092, 0.8143], ["B", 0.5705, 0.6521, 0.2037], ["O", 0.3142, 0.6225, 0.5794], ["O", 0.8305, 0.7465, 0.2307], ["O", 0.2588, 0.0734, 0.1313], ["O", 0.2935, 0.1502, 0.9081], ["O", 0.5692, 0.0617, 0.6732], ["O", 0.424, 0.4798, 0.1438], ["O", 0.1703, 0.4109, 0.6461], ["Al", 0.616, 0.1828, 0.379], ["B", 0.0487, 0.8038, 0.9736], ["O", 0.7459, 0.4406, 0.7973], ["O", 0.8541, 0.2644, 0.4843], ["O", 0.3611, 0.3845, 0.9709], ["O", 0.1547, 0.8253, 0.4199], ["O", 0.0412, 0.2016, 0.8736], ["O", 0.5061, 0.9342, 0.1013], ["B", 0.7949, 0.8497, 0.2691], ["O", 0.8693, 0.6646, 0.7472], ["B", 0.8385, 0.2836, 0.3672], ["Al", 0.2286, 0.9443, 0.4918], ["B", 0.4403, 0.8503, 0.4528], ["O", 0.6222, 0.6271, 0.3056], ["B", 0.3731, 0.3973, 0.0871], ["B", 0.9446, 0.6663, 0.8374], ["O", 0.7955, 0.6497, 0.5159], ["Al", 0.5936, 0.9354, 0.369], ["O", 0.2946, 0.6483, 0.375], ["O", 0.3568, 0.3561, 0.5663], ["O", 0.275, 0.0402, 0.3903], ["O", 0.5052, 0.2725, 0.3746], ["O", 0.3048, 0.4095, 0.3249], ["O", 0.9572, 0.344, 0.0465], ["O", 0.5007, 0.7397, 0.6788], ["O", 0.7033, 0.1072, 0.0613], ["B", 0.464, 0.9161, 0.986], ["O", 0.5711, 0.0509, 0.4666], ["Al", 0.3309, 0.1807, 0.0499], ["Al", 0.952, 0.6933, 0.1765], ["Al", 0.8154, 0.7521, 0.6268], ["B", 0.5796, 0.7908, 0.6147], ["O", 0.6836, 0.8098, 0.6438], ["O", 0.5942, 0.3915, 0.6702], ["O", 0.496, 0.9809, 0.896], ["O", 0.2609, 0.8517, 0.1953], ["O", 0.955, 0.8548, 0.4199], ["Al", 0.3603, 0.7425, 0.6524], ["B", 0.9527, 0.9206, 0.5244], ["O", 0.6194, 0.0648, 0.2579], ["Al", 0.278, 0.7697, 0.9138], ["O", 0.3508, 0.4473, 0.7538], ["O", 0.2838, 0.777, 0.7696], ["Al", 0.1661, 0.9556, 0.0999], ["O", 0.0909, 0.9907, 0.2445], ["O", 0.0447, 0.0363, 0.038], ["O", 0.4757, 0.5128, 0.3833], ["Al", 0.2711, 0.4701, 0.8851], ["B", 0.6057, 0.0955, 0.5717], ["O", 0.9034, 0.1498, 0.1502], ["Al", 0.4144, 0.3716, 0.431], ["O", 0.0549, 0.7268, 0.2876], ["O", 0.9545, 0.3509, 0.747], ["B", 0.7466, 0.5465, 0.5222], ["O", 0.1384, 0.4138, 0.8733], ["O", 0.9967, 0.8051, 0.0781], ["B", 0.6985, 0.5416, 0.0839], ["O", 0.4447, 0.2277, 0.7947], ["B", 0.7355, 0.1459, 0.9458], ["O", 0.0122, 0.5381, 0.6241], ["B", 0.7904, 0.2083, 0.5677], ["O", 0.7312, 0.5329, 0.9694], ["Al", 0.1037, 0.3014, 0.7651], ["O", 0.8174, 0.1713, 0.6726], ["O", 0.7808, 0.4656, 0.6119], ["B", 0.0488, 0.8073, 0.38], ["Al", 0.2004, 0.0927, 0.2783], ["O", 0.2538, 0.6291, 0.1742], ["O", 0.7122, 0.8624, 0.3457], ["O", 0.7531, 0.2119, 0.3166], ["B", 0.289, 0.3739, 0.6601], ["O", 0.4525, 0.8854, 0.3355], ["O", 0.6539, 0.1675, 0.8725], ["O", 0.9649, 0.5535, 0.8754], ["O", 0.845, 0.1589, 0.9167], ["B", 0.6971, 0.4249, 0.6901]]}, "run_times": ["r²SCAN and HSE06 on the channel's crystal in our DFT code (8 atoms): 85 s on 16 vCPUs (Intel Xeon).", "melt, quench and vibrations of the glass with PET-MAD, 6 runs (130 atoms): 977 to 2,703 s each on 4 vCPUs (AMD EPYC, Intel Xeon).", "r²SCAN relaxation of the glass in our DFT code, 6 runs (130 atoms): 220 to 573 s each on 16 vCPUs (AMD EPYC, Intel Xeon).", "levels of the glass in our DFT code, once with HSE06 and twice with dielectric-dependent PBE0, 6 runs (130 atoms): 246 to 554 s each on 16 vCPUs (AMD EPYC, Intel Xeon).", "melt and quench of the insulator on the channel with PET-MAD, 10 runs (260 atoms): 550 to 1,714 s each on 16 vCPUs (AMD EPYC, Intel Xeon).", "r²SCAN relaxation of the stack in our DFT code, 10 runs (260 atoms): 220 to 495 s each on 16 vCPUs (AMD EPYC, Intel Xeon)."]}